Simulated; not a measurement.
{"formula": "SrMg2Ga2N4", "space_group": "Cm", "property": "second-order optical susceptibility", "method": {"name": "r²SCAN perturbation theory to third order, for the electrons at low frequency with the ions held", "program": "The DFT code, with our own scripts for the figures over directions", "known_error": "In our tests on 17 crystals with gaps over 1.5 eV in r²SCAN, a main entry was typically 15% from the one measured with infrared light and at worst 3 times it, in NaNO₂, and small entries were far rougher."}, "notes": ["The response has local fields but no excitons, and keeps r²SCAN's own gap, which is about 2.3 eV on its k-mesh, though a mesh can miss the band edges.", "d is half of χ⁽²⁾, in Voigt's notation with x along a, y along b and z normal to both. Symmetry, and Kleinman's at low frequency, gives the entries that aren't listed, and all change sign in the inverted crystal.", "A powder's d is Kurtz and Perry's root mean square over orientations, which ignores phase matching. The largest d is a size, without its sign.", "Miller's ratio is the powder's d over the cube of the mean linear susceptibility.", "The remaining notes are on the crystal's structure and ground state.", "The gap in r²SCAN is typically 20 to 30% too narrow, by our tests."], "values": {"powder_d_pm_per_V": 6.67, "largest_d_with_pump_and_harmonic_polarised_alike_pm_per_V": 13.0, "light_polarised_for_that_d": "along c", "d_pm_per_V": {"d13": 7.56, "d11": 6.19, "d12": -6.01, "d31": -2.06, "d33": -1.8, "d32": 1.3}, "refractive_indices_for_light_polarised": {"at θ = 7° from z and φ = 180° from x": 2.318, "along b": 2.338, "at θ = 83° from z and φ = 0° from x": 2.36}, "miller_ratio_pm_per_V": 0.075}, "structure": {"cell": {"a": 11.745, "b": 3.339, "c": 8.31, "beta": 134.86}, "sites": [["Sr", "2a", 0, 0, 0], ["Mg", "2a", 0.1823, 0, 0.5488], ["Mg", "2a", 0.6424, 0, 0.8178], ["Ga", "2a", 0.3727, 0, 0.1779], ["Ga", "2a", 0.8181, 0, 0.4563], ["N", "2a", 0.2605, 0, 0.8577], ["N", "2a", 0.4048, 0, 0.6373], ["N", "2a", 0.5976, 0, 0.3474], ["N", "2a", 0.785, 0, 0.1925]], "relaxed_in": "r²SCAN", "starting_structure": "a calculated one from the Materials Project"}, "ground_state": {"method": "r²SCAN", "program": "dft", "energy_above_hull_meV_per_atom": 0, "magnetic_order": "none"}, "run_times": {"this_property": ["r²SCAN DFPT Raman tensors and χ⁽²⁾ with their ground state (9 atoms, 147 k-points, 400-point k-mesh for the density and further k-points of its own for the field's response): 2.7 min on 16 vCPUs (AMD EPYC)."]}}